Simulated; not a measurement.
{"material": "anatase TiO₂ with 2 Sc for Ti and 1 Mo for Ti in 8 formula units, in the lowest arrangement found, stress-free", "wanted": "its permittivity, soft modes and gap, as a capacitor's dielectric", "series": ["anatase TiO₂ with 2 Sc for Ti in 8 formula units, made neutral, in the lowest arrangement found, stress-free: what makes it neutral changes", "anatase TiO₂ with 2 M for Ti and 1 Mo for Ti in 8 formula units, in the lowest arrangement found, stress-free: M changes", "anatase TiO₂ with n times 2 Sc for Ti and 1 Mo for Ti, in the lowest arrangement found, stress-free: the share changes", "anatase TiO₂ with 2 Sc for Ti and 1 M for Ti in 8 formula units, in the lowest arrangement found, stress-free: M changes"], "method": "Plane-wave PAW DFT in VASP 6.6.1 (a patched build, r10), at 0 K and without spin, in a neutral periodic cell, Ti₅Sc₂MoO₁₆. It has a cutoff of 600 eV, mostly the GW potentials, a correction for Pulay stress, and 8 k-points, moved a quarter of a step off Γ. The learned potential PET-MAD relaxed all 6 distinct arrangements of the added and missing atoms. It then searched for distortions from 190 shaken starts, and PBEsol relaxed its lowest 5 minima and went on from the lowest. The arrangements had two searches, of which the second and longer favoured symmetric ones, and replaced the first only if PBEsol put it 3 meV per formula unit lower. As the cell repeats, its added Sc and Mo atoms form endless sheets of sites under 4 Å apart. Each functional relaxed the atoms and the lattice itself, and went on downhill wherever a vibration at Γ was unstable, alone or with a strain, whose stiffness was taken from the learned potential. So only distortions with this cell's period were tried. Force constants are by central differences: along all 69 directions in PBEsol, and along the soft and polar ones (15 in r²SCAN+rVV10 and 15 in the LDA) in the others, with PBEsol's between the rest. Optical permittivities and Born charges are by perturbation theory, which VASP doesn't have for meta-GGAs. So each permittivity that is labelled r²SCAN+rVV10 has that functional's structure and forces, but PBEsol's optical part and Born charges on that structure. For fields of 1 MV/cm, the atoms are relaxed at fixed strain under the field's forces on their zero-field Born charges, with the symmetry that the field leaves. Gaps are on a finer mesh through Γ. A hybrid's is for the r²SCAN+rVV10 structure, as PBEsol's gap there plus the hybrid's change from it on a coarse mesh. The dielectric-dependent hybrid is PBE0 with its share of exact exchange set to 1 over PBEsol's mean optical permittivity there.", "definitions": "Permittivities are relative and at fixed strain, for one domain with classical ions at 0 K, and have no part from moving walls, hopping defects or carriers. a, b and c are the conventional axes of the ideal anatase structure, as this cell deforms them. Where it shears them, values along a, b and c are along the three perpendicular directions that lie nearest to them. A mean is a third of the trace. A numerical range is for every force constant being 0.1 eV/Å² stiffer or softer, and a permittivity is given as over a value where a direction that carries a dipole is too flat to resolve. The permittivity between two fields is the change in electric displacement over the change in field, each applied to the relaxed cell. An axis's soft mode is the lowest transverse vibration that gives at least a tenth of the ions' permittivity along it, or else the one that gives most. Where several give about a tenth, a slight change in the forces can change which that is. A negative frequency is an imaginary one. A polar distortion is one that allows a polarisation which the ions on their ideal sites wouldn't, and may be only a dopant's off-centring. Shifts are from the nearest ideal sites, less the anions' mean shift. Their polarisation has no part from the electrons, and includes that of the atoms that move around a dopant or vacancy, which isn't ferroelectricity. Space groups hold within 0.012 Å, and coordinations are Hoppe's effective ones. A cell's framework is the bonds of the cations on Ti's sites, up to 1.3 times each one's mean length. The cell counts as its phase while it keeps most of the ideal framework's bonds, gains few others, and keeps roughly its shape, so it may be tilted, distorted, or rebuilt around a dopant.", "known_errors": ["Against measurements, where the first method is judged by marks that were set beforehand. In these checks alone, a cell with any polar distortion counts as having a 1/ε of 0, since none of the measured crystals is ferroelectric.", "1/ε of rutile, anatase, SnO₂ and GeO₂ at room temperature, in r²SCAN+rVV10, PBEsol and the LDA: 7 values are off by a mean 27%, 31% and 21%, or with signs −23%, −31% and −19% (mark 20%). That misses.", "1/ε of rutile, titanates and BaZrO₃ under 50 K, in r²SCAN+rVV10, PBEsol and the LDA: 6 values are off by a mean 32%, 49% and 31%, or with signs −27%, −49% and −2.7% (mark 20%). That misses.", "1/ε between undoped oxides or their axes, in r²SCAN+rVV10, PBEsol and the LDA: 20 changes are off by 23%, 24% and 26% of their mean size (mark 50%); the sign is right in 20, 20 and 20 of 20 (mark 80%). That passes. Scored again afterwards, with each polar cell's own permittivity: 20 changes are off by 24%, 26% and 26% of their mean size; the sign is right in 20, 19 and 20 of 20.", "1/ε with doping or alloying, in rutile, perovskites and MgO, where Al in rutile has only a sign, in r²SCAN+rVV10, PBEsol and the LDA: 7 changes are off by 132%, 122% and 136% of their mean size (mark 50%); the sign is right in 8, 5 and 7 of 10 (mark 80%). That misses. Scored again afterwards, with each polar cell's own permittivity: 7 changes are off by 62%, 72% and 63% of their mean size; the sign is right in 8, 6 and 7 of 10.", "SrTiO₃'s permittivity between ±1 MV/cm at room temperature, from a fit that is probably extrapolated, and which of two directions in rutile a field lowers more, in r²SCAN+rVV10, PBEsol and the LDA: 1 value is off by 39%, 54% and 17%, or with signs 39%, 54% and 17% (mark 30%); the sign is right in 1, 1 and 1 of 1 (mark 100%). That misses.", "Undoped oxides' soft modes at room temperature, in r²SCAN+rVV10, PBEsol and the LDA: 11 values are off by a mean 17%, 27% and 15%, or with signs −14%, −27% and −9% (mark 15%). That misses.", "Undoped oxides' lattice constants at room temperature, in r²SCAN+rVV10, PBEsol and the LDA: 12 values are off by a mean 0.2%, 0.3% and 1.2%, or with signs −0.2%, −0.3% and −1.2% (mark 0.5%). That passes.", "Undoped oxides' optical permittivity, which for the first method is PBEsol's on its structure, in r²SCAN+rVV10, PBEsol and the LDA: 7 values are off by a mean 15%, 16% and 15%, or with signs 15%, 16% and 15% (mark 10%). That misses.", "Undoped oxides' gaps, mostly optical ones, in HSE06, the dielectric-dependent hybrid, r²SCAN+rVV10, PBEsol and the LDA: 18 values are off by a mean 8%, 6%, 29%, 42% and 40%, or with signs −2.6%, 3.0%, −29%, −42% and −40% (mark 10%); 11 changes are off by 38%, 20%, 38%, 48% and 43% of their mean size (mark 50%); the sign is right in 10, 11, 10, 9 and 10 of 11 (mark 80%). That passes.", "A ferroelectric cell's permittivity is that of one frozen domain. So a dopant or strain that makes it more polar can lower it here, and yet raise it at room temperature, by bringing the Curie point nearer. No such permittivity has a check against measurements.", "A finer k-mesh moved a soft mode's force constant by up to 0.1 eV/Å² in rutile, anatase and SrTiO₃, which is about 3% of a permittivity of 100, and 30% of one of 1,000. Equivalent axes can differ by as much. Four cases were repeated whole on finer meshes, which moved their gaps by under 1%.", "In the first 63 repeats in Quantum ESPRESSO, with other potentials, PBEsol's 1/ε differed by a median 3%. Soft crystals differed more: KTaO₃'s permittivity was about 330 here and 2,500 there, and BaO's 109 and 75.", "A doped cell is one arrangement, and not an average over them. So the arrangement, and the cell's shape, can decide the sign of a change, and of a trend with the share.", "The learned potential slightly favours polar forms. Of the first 135 cells that were searched again from another seed, two ended lower, by 1 and 4 meV per formula unit. "], "doubts": ["Some of these results are doubtful; see the notes after them."], "static_permittivity_along_a_b_c": {"r²SCAN+rVV10": [63.0, 112, 23.0], "PBEsol": [74.2, 210, 24.1], "LDA": [50.5, 68.2, 22.0]}, "mean_static_permittivity": {"r²SCAN+rVV10": 66.0, "PBEsol": 103, "LDA": 46.9}, "optical_permittivity_along_a_b_c": {"PBEsol on the r²SCAN+rVV10 structure": [6.13, 6.28, 5.78], "PBEsol": [6.12, 6.27, 5.78], "LDA": [6.17, 6.32, 5.8]}, "along b (the most polarisable axis in PBEsol)": {"static_permittivity's_numerical_range": {"r²SCAN+rVV10": [97.5, 142], "PBEsol": [155, 414], "LDA": [64.4, 74.4]}, "permittivity_between_fields_of_±1_MV_per_cm": {"r²SCAN+rVV10": 73.3, "PBEsol": 81.5, "LDA": 60.9}, "polarisation_gained_in_each_field_uC_per_cm2": {"r²SCAN+rVV10": [6.4, 6.4], "PBEsol": [7.12, 7.12], "LDA": [5.3, 5.3]}, "energy_stored_in_each_field_J_per_cm3": {"r²SCAN+rVV10": [2.73, 2.73], "PBEsol": [2.77, 2.77], "LDA": [2.5, 2.5]}}, "soft_mode_along_a_b_c_per_cm": {"r²SCAN+rVV10": [57, 42, 315], "PBEsol": [53, 33, 305], "LDA": [57, 51, 318]}, "its_share_of_the_ions'_permittivity": {"r²SCAN+rVV10": [0.21, 0.45, 0.27], "PBEsol": [0.27, 0.7, 0.26], "LDA": [0.14, 0.19, 0.18]}, "the_cell's_lowest_and_highest_optical_vibration_per_cm": {"PBEsol": [33, 859]}, "gap_eV": {"r²SCAN+rVV10": 2.26, "PBEsol": 1.95, "LDA": 1.91, "HSE06": 3.29, "dielectric-dependent hybrid": 3.32}, "dielectric-dependent_hybrid's_share_of_exact_exchange": 0.165, "space_group": {"r²SCAN+rVV10": "Cm, whose arrangement is itself polar", "PBEsol": "Cm, whose arrangement is itself polar", "LDA": "Cm, whose arrangement is itself polar"}, "a_b_c_A": {"r²SCAN+rVV10": [3.821, 3.814, 9.813], "PBEsol": [3.817, 3.809, 9.83], "LDA": [3.789, 3.781, 9.73]}, "angles_deg": {"r²SCAN+rVV10": [90.0, 90.1, 90.0], "PBEsol": [90.0, 90.1, 90.0], "LDA": [90.0, 90.2, 90.0]}, "volume_per_formula_unit_A3": {"r²SCAN+rVV10": 35.75, "PBEsol": 35.73, "LDA": 34.85}, "mean_polar_shift_of_Ti_along_a_b_c_A": {"r²SCAN+rVV10": [0.019, 0.0, -0.014], "PBEsol": [0.021, 0.0, -0.016], "LDA": [0.021, 0.0, -0.017]}, "polarisation_of_the_ions'_shifts_by_formal_charges_uC_per_cm2": {"r²SCAN+rVV10": 2.4, "PBEsol": 2.6, "LDA": 2.5}, "what_explains_them_in_r²SCAN+rVV10": {"by_element": {"Ti": {"mean_bond_A": 1.947, "shortest_bond_A": 1.841, "coordination": 5.8, "largest_shift_A": 0.13, "mean_PBEsol_born_charge_along_a_b_c_e": [6.14, 6.49, 5.37]}, "Sc": {"mean_bond_A": 2.066, "shortest_bond_A": 2.023, "coordination": 5.9, "largest_shift_A": 0.08, "mean_PBEsol_born_charge_along_a_b_c_e": [4.96, 4.76, 4.32]}, "Mo": {"mean_bond_A": 1.896, "shortest_bond_A": 1.85, "coordination": 5.8, "largest_shift_A": 0.03, "mean_PBEsol_born_charge_along_a_b_c_e": [7.26, 6.95, 7.14]}, "O": {"largest_shift_A": 0.16, "mean_PBEsol_born_charge_along_a_b_c_e": [-2.99, -3.06, -2.67]}}, "framework's_bonds": {"ideal": 48, "lost": 0, "new": 0}, "valence_edge": {"over_the_mean_potential_at_the_oxygen_cores_eV": 122.42, "elements'_shares": {"O": 0.98}}, "conduction_edge": {"over_the_mean_potential_at_the_oxygen_cores_eV": 124.68, "elements'_shares": {"Mo": 0.61, "Ti": 0.14, "O": 0.13, "Sc": 0.12}}}, "changes": {"from": "anatase TiO₂, stress-free", "1000 over the mean static permittivity": {"r²SCAN+rVV10": -5.8, "PBEsol": -9.6, "LDA": -1.1, "methods_agree_on_the_sign": "yes"}, "the permittivity between fields of ±1 MV/cm along the most polarisable axis": {"r²SCAN+rVV10": 16.0, "PBEsol": 18.9, "LDA": 7.8, "methods_agree_on_the_sign": "yes"}, "the gap, in eV": {"r²SCAN+rVV10": -0.29, "PBEsol": -0.19, "LDA": -0.2, "HSE06": -0.4, "dielectric-dependent hybrid": -0.18, "methods_agree_on_the_sign": "yes"}}, "r²SCAN+rVV10_structure": {"cell_A": [[3.821, 3.814, -0.005], [3.821, -3.814, -0.005], [0.012, 0.0, -9.813]], "fractional_positions": {"Ti": "0.0058 0.5058 0.4874; 0.2514 0.2487 0.2483; 0.0071 0.9977 0.0109; 0.7487 0.7514 0.2483; 0.4977 0.5071 0.0109", "Sc": "0.4964 0.9964 0.4920; 0.2477 0.7477 0.7525", "Mo": "0.7502 0.2502 0.7531", "O": "0.0067 0.5067 0.2843; 0.9864 0.4864 0.7113; 0.9872 0.0118 0.8018; 0.5015 0.0015 0.2779; 0.2488 0.2537 0.0427; 0.2351 0.2509 0.4442; 0.5131 0.0131 0.7113; 0.9983 0.0038 0.2058; 0.2359 0.7359 0.5425; 0.2531 0.7531 0.9680; 0.5118 0.4872 0.8018; 0.7579 0.2579 0.5522; 0.7537 0.7488 0.0427; 0.7509 0.7351 0.4442; 0.7506 0.2506 0.9598; 0.5038 0.4983 0.2058"}}, "notes_on_the_results": {"doubts": ["In PBEsol a vibration that carries a dipole is so soft that the static permittivity along b (the most polarisable axis in PBEsol) is uncertain by more than 20%.", "The functionals differ more than twofold on the static permittivity along b (the most polarisable axis in PBEsol).", "In r²SCAN+rVV10 and PBEsol the cell is polar, so its permittivity may be a frozen ferroelectric's, and far from that at room temperature."]}, "run_times": ["a search with the learned potential PET-MAD (24 atoms): 119 s on 16 vCPUs (AMD EPYC).", "a search with the learned potential PET-MAD (24 atoms): 183 s on 32 vCPUs (AMD EPYC).", "PBEsol relaxation in VASP, 6 runs (24 atoms): 114 to 248 s each on 16 vCPUs (AMD EPYC, Intel Xeon).", "PBEsol forces on displaced atoms in VASP, 4 runs (24 atoms): 959 to 1,329 s each on 16 vCPUs (AMD EPYC).", "r²SCAN+rVV10 relaxation in VASP (24 atoms): 1,035 s on 16 vCPUs (AMD EPYC).", "PBEsol permittivity and Born charges by perturbation theory in VASP, 2 runs (24 atoms): 481 to 670 s each on 16 vCPUs (AMD EPYC).", "r²SCAN+rVV10 forces on displaced atoms in VASP, 3 runs (24 atoms): 784 to 1,237 s each on 16 vCPUs (AMD EPYC).", "r²SCAN+rVV10 relaxation under constant forces in VASP (24 atoms): 1,311 s on 16 vCPUs (AMD EPYC).", "r²SCAN+rVV10 levels on a fine mesh in VASP (24 atoms): 714 s on 16 vCPUs (AMD EPYC).", "PBEsol relaxation under constant forces in VASP (24 atoms): 427 s on 16 vCPUs (AMD EPYC).", "PBEsol levels on a fine mesh in VASP, 2 runs (24 atoms): 281 to 425 s each on 16 vCPUs (AMD EPYC).", "LDA relaxation in VASP (24 atoms): 131 s on 16 vCPUs (Intel Xeon).", "LDA forces on displaced atoms in VASP (24 atoms): 543 s on 16 vCPUs (Intel Xeon).", "LDA permittivity and Born charges by perturbation theory in VASP (24 atoms): 730 s on 16 vCPUs (AMD EPYC).", "LDA relaxation under constant forces in VASP (24 atoms): 237 s on 16 vCPUs (AMD EPYC).", "LDA levels on a fine mesh in VASP (24 atoms): 218 s on 16 vCPUs (AMD EPYC).", "HSE06 single point in VASP (24 atoms): 560 s on 32 vCPUs (AMD EPYC).", "dielectric-dependent hybrid single point in VASP (24 atoms): 516 s on 32 vCPUs (AMD EPYC)."]}